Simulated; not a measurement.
{"formula": "Mg2FeI6", "space_group": "C2/m", "property": "magnetic ground state among collinear orders", "method": {"name": "r²SCAN+U+rVV10 (U = 2.5 eV on Fe)", "program": "dft", "known_error": "On oxides and halides with a U in our tests, it told rightly whether a magnet has a net moment or is an antiferromagnet in 158 of 184, missed measured ordered moments by 0.3 μB on average, and gave an order to 10 of 11 that really have none. Its competing phases and elements may have used any of our builds. Put on one zero, their energies agreed within 0.13 meV per atom in nine of ten, but about one magnetic run in fifty ended in another state."}, "notes": ["The moments are spins alone, and a site's is that within a sphere whose radius is about 0.4 of its atom's shortest bond.", "The values with spin–orbit coupling rest on a further run, with no atom moved and the spins started along c. All the others leave it out.", "In our tests on five chlorides and bromides, the gap in r²SCAN with a U was up to 1.5 eV too narrow.", "With spin–orbit coupling a gap in r²SCAN+U+rVV10 is usually too narrow, so it needn't be nearer the real one than the gap without.", "With a U, an order of the d orbitals can distort a crystal far more than it really does."], "caution": "Some of these results are doubtful; see the notes after them.", "values": {"magnetic_order": "antiferromagnetic", "kind_of_order_is_decided_in_this_method": true, "net_moment_μB_per_formula_unit": 0.0, "site_moments_μB": {"Fe": [3.66, -3.66]}, "with_spin_orbit": {"sizes_of_spin_moments_μB": {"Fe": 3.66}}, "without_it_on_the_same_k_points": {"sizes_of_spin_moments_μB": {"Fe": 3.66}}, "list_of_orders": [{"order": "the ground state's order (spins opposed in none of the Fe–Fe pairs at 6.86 Å, half at 7.13 Å and all at 7.16 Å)", "energy_meV_per_magnetic_atom": -1.2}, {"order": "spins opposed in all of the Fe–Fe pairs at 6.86 Å, none at 7.13 Å and none at 7.16 Å", "energy_meV_per_magnetic_atom": -1.2}, {"order": "spins opposed in none of the Fe–Fe pairs at 6.86 Å, all at 7.13 Å and none at 7.16 Å", "energy_meV_per_magnetic_atom": -0.7}, {"order": "spins opposed in all of the Fe–Fe pairs at 6.86 Å, half at 7.13 Å and all at 7.16 Å", "energy_meV_per_magnetic_atom": -0.5}, {"order": "parallel spins", "energy_meV_per_magnetic_atom": 0}]}, "structure": {"cell": {"a": 7.162, "b": 12.336, "c": 6.855, "beta": 90.06}, "sites": [["Mg", "4g", 0, 0.3337, 0], ["Fe", "2a", 0, 0, 0], ["I", "4i", 0.3291, 0, 0.7586], ["I", "8j", 0.1643, 0.1639, 0.2414]], "relaxed_in": "r²SCAN+U+rVV10 (U = 2.5 eV on Fe)", "starting_structure": "a calculated one from the Alexandria database"}, "ground_state": {"method": "r²SCAN+U+rVV10", "program": "dft", "energy_above_hull_meV_per_atom": 2}, "notes_on_the_results": {"notes": ["By their coarse meshes of k-points, the list's energies can be several meV off.", "The crystal's structure is within 0.1 Å of space group P-31m.", "The crystal's relaxation began in space group P-31m with 9 atoms in the primitive cell, and didn't keep that symmetry.", "Spins are parallel out to 6.86 Å, and opposed in half of the Fe–Fe pairs at 7.13 Å and in all at 7.16 Å. The spins form alternating (1 −1 0) layers, 6.2 Å apart. With its spins parallel, the net moment is 4.00 μB per formula unit, which counts the spin outside the spheres too.", "This is the lowest state found from 11 collinear starts. The list's distances and energies, per Fe, are from rougher runs with fewer k-points, on the structure relaxed from parallel spins. With the full k-points, and relaxed only where that promised a gain, this state lies 1.0 meV per Fe below parallel spins. Relaxing this order promised next to no gain, so its structure is the one to which the parallel start relaxed. The list leaves out further states, from −0.3 up.", "The electrons with a U may settle in several states, and this is the lowest that a search found in this cell. The orbitals with a U have less symmetry than the starting structure, and the atoms were free to follow. A run that starts from free atoms' orbitals, with high parallel spins, ends instead in a metal. That lies 84 meV per atom above the lowest state that a search of the orbitals finds, with both on a starting guess that a learned potential had relaxed and DFT hadn't.", "The ground state's band edges weren't searched for again with spin–orbit coupling, so its gap with that may be too wide."]}}